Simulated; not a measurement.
{"formula": "Ca5Al5Sn", "space_group": "P-6m2", "property": "orbital make-up of the electronic states", "method": {"name": "r²SCAN, with Löwdin's projections of the states", "program": "our DFT code", "known_error": "In our tests on 61 crystals, our DFT code and VASP agreed within 0.05 eV on a centre and 1 point on a share nine times in ten, but another choice of orbitals often changes a share by 10 to 60% of itself, and typically moves a centre by 0.1 eV, or by 0.3 for an early metal's d and 0.7 for a metal's p."}, "notes": ["Our DFT code projects the states on free atoms' orbitals, made orthogonal by Löwdin's method, and our own script averages over energy, so counts and shares are approximate.", "A shell's centre is the mean energy of the middle 80% of its filled states, over all its element's atoms, and its marks are the means around their 10% and 90% points. Its count includes its share of the bonds, so a formally empty shell has one too.", "Energies are from the Fermi level, and states are counted down to −17 eV. A shell may have gaps between its marks, so its centre is a mean and needn't be a level. Weight in a distant band can pull a mark far out, and the centre too.", "Densities of states are of both spins, and are converged to about 5%, except beside narrow peaks and in dips. Those at the Fermi level are averaged over about 0.1 eV, so beside a steep edge they take in its tail.", "The rest of the states lies in shells that aren't named, such as most elements' outer s, or in no orbital, as between the atoms. Most metals' empty p shells aren't projected on, so their neighbours' counts and shares take in part of that weight.", "The empty d shell of Ca is projected on for the shares, and not for the counts.", "The d shell of Ca is wide enough to take in part of the neighbours' states, so its weight at the Fermi level can be too high.", "These states are calculated without spin–orbit coupling, which would split Sn 5p."], "values": {"filled_shells": {"Al 3p": {"electrons_per_atom": 2.7, "centre_eV": -2.54, "lower_mark_eV": -6.4, "upper_mark_eV": -0.5}, "Sn 5s": {"electrons_per_atom": 1.7, "centre_eV": -6.94, "lower_mark_eV": -7.3, "upper_mark_eV": -4.9}, "Sn 5p": {"electrons_per_atom": 4.1, "centre_eV": -1.46, "lower_mark_eV": -2.7, "upper_mark_eV": -0.5}}, "states_at_the_fermi_level_per_eV_per_atom": 0.37, "mean_states_per_eV_per_atom_in_ranges_from_the_fermi_level": {"−1.5 to 0 eV": 0.55, "−0.3 to 0 eV": 0.43, "0 to 0.3 eV": 0.28, "0 to 1.5 eV": 0.44}, "shares_at_the_fermi_level_percent": {"Al 3p": 41, "Ca 3d": 36, "Sn 5p": 11, "the rest": 11}, "states_at_the_fermi_level_per_eV_per_atom_of_its_element": {"Ca 3d": 0.3, "Al 3p": 0.34, "Sn 5s": 0.017, "Sn 5p": 0.45}}, "structure": {"cell": {"a": 5.563, "c": 10.367}, "sites": [["Ca", "1a", 0, 0, 0], ["Ca", "2h", "1/3", "2/3", 0.3266], ["Ca", "2i", "2/3", "1/3", 0.1905], ["Al", "2g", 0, 0, 0.296], ["Al", "3k", 0.8292, 0.1708, 0.5], ["Sn", "1c", "1/3", "2/3", 0]], "relaxed_in": "r²SCAN", "starting_structure": "a calculated one, made by putting other elements into a structure from the Materials Project or the Crystallography Open Database and relaxing it with the learned potential PET-OMat"}, "ground_state": {"method": "r²SCAN", "program": "our DFT code", "energy_above_hull_meV_per_atom": 26, "magnetic_order": "none"}, "notes_on_the_results": {"notes": ["Within 1.5 eV of the Fermi level the density of states, per eV and atom and averaged over about 0.1 eV, is highest (0.85) at −1.40 eV. It stays above half of that from −1.83 to −0.88 eV, which reaches beyond those 1.5 eV. Within 1.5 eV of the Fermi level it is lowest (0.13) at +0.40 eV."]}, "run_times": {"this_property": ["Our DFT code, r²SCAN single point with density of states, 2 runs (11 atoms, 256 k-points, 1,372-point k-mesh for the density of states): 22 s each on 16 vCPUs (AMD EPYC).", "Of these, the runs added for the analysis of the shells (methods run: r²SCAN) used 5.9 vCPU-minutes.", "Of these, the runs added for the analysis of the Fermi level (methods run: r²SCAN) used 5.9 vCPU-minutes.", "A calculation may also rest on runs that weren't added for it."]}}